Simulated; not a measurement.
{"formula": "Co2Zn", "space_group": "C2/m", "property": "orbital make-up of the electronic states", "method": {"name": "r²SCAN, with Löwdin's projections of the states", "program": "our DFT code", "known_error": "In our tests on 61 crystals, our DFT code and VASP agreed within 0.05 eV on a centre and 1 point on a share nine times in ten, but another choice of orbitals often changes a share by 10 to 60% of itself, and typically moves a centre by 0.1 eV, or by 0.3 for an early metal's d and 0.7 for a metal's p."}, "notes": ["Our DFT code projects the states on free atoms' orbitals, made orthogonal by Löwdin's method, and our own script averages over energy, so counts and shares are approximate.", "A shell's centre is the mean energy of the middle 80% of its filled states, over all its element's atoms, and its marks are the means around their 10% and 90% points. Its count includes its share of the bonds, so a formally empty shell has one too.", "In our tests against measurement (in arXiv:1505.05245 and arXiv:2007.11150), r²SCAN put the d states of Zn and Cd 1.6 to 3.2 eV too high.", "Energies are from the Fermi level, and states are counted down to −12 eV, or −17 for Zn 3d. A shell may have gaps between its marks, so its centre is a mean and needn't be a level. Weight in a distant band can pull a mark far out, and the centre too.", "Densities of states are of both spins, and are converged to about 5%, except beside narrow peaks and in dips. Those at the Fermi level are averaged over about 0.1 eV, so beside a steep edge they take in its tail.", "The rest of the states lies in shells that aren't named, such as most elements' outer s, or in no orbital, as between the atoms. Most metals' empty p shells aren't projected on, so their neighbours' counts and shares take in part of that weight.", "The remaining notes are on the crystal's structure and ground state.", "r²SCAN puts the magnetic metals Cr, Fe and Co too low in energy beside many of their compounds, so one that has been made can seem unstable, most of all where that element is among its competing phases.", "r²SCAN can give a metal moments that are too large, or that the real one lacks, and can choose the wrong order."], "caution": "The crystal's structure or ground state is in some doubt; see the notes after the results.", "values": {"filled_shells": {"Co 3d": {"electrons_per_atom": 7.9, "centre_eV": -2.55, "lower_mark_eV": -4.6, "upper_mark_eV": -0.8}, "Zn 3d": {"electrons_per_atom": 10.0, "centre_eV": -7.75, "lower_mark_eV": -8.3, "upper_mark_eV": -7.1}}, "states_at_the_fermi_level_per_eV_per_atom": 0.37, "mean_states_per_eV_per_atom_in_ranges_from_the_fermi_level": {"−1.5 to 0 eV": 0.96, "−0.3 to 0 eV": 0.44, "0 to 0.3 eV": 0.49, "0 to 1.5 eV": 0.83}, "shares_at_the_fermi_level_percent": {"Co 3d": 72, "Zn 3d": 1, "the rest": 27}, "states_at_the_fermi_level_per_eV_per_atom_of_its_element": {"Co 3d": 0.4, "Zn 3d": 0.01}}, "structure": {"cell": {"a": 9.33, "b": 2.54, "c": 6.025, "beta": 105.44}, "sites": [["Co", "4i", 0.026, 0, 0.2918], ["Co", "4i", 0.3663, 0, 0.9734], ["Zn", "4i", 0.309, 0, 0.3594]], "relaxed_in": "r²SCAN", "starting_structure": "a calculated one from the Alexandria database"}, "ground_state": {"method": "r²SCAN", "program": "our DFT code", "energy_above_hull_meV_per_atom": 83, "magnetic_order": "ferromagnetic"}, "notes_on_the_results": {"notes": ["Within 1.5 eV of the Fermi level the density of states, per eV and atom and averaged over about 0.1 eV, is highest (1.29) at −0.70 eV. Within 1.5 eV of the Fermi level it is lowest (0.36) at −0.05 eV.", "The remaining notes are on the crystal's structure and ground state.", "Another structure of this formula, one from Alexandria in space group I4/mmm, lies 33 meV per atom below the crystal."]}, "run_times": {"this_property": ["Our DFT code, r²SCAN single point with density of states (6 atoms, 1,176 k-points, 8,748-point k-mesh for the density of states, spin-polarised): 1.9 min on 16 vCPUs (Intel Xeon)."]}}